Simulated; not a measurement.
{"series": "the step X–H → bare X + H in a nearby bond (X is the site's own atom), at the dangling bonds in a stack of SiO₂ on the polar faces of 4H-SiC (model 3)", "what_changes": "the site", "about": "These values are gathered from the members' own records, and the series may have further members that aren't given here. A pair of members is compared in the methods that have both. The methods disagree on it if two put it in opposite orders, each by more than any stated margin, and it's otherwise too close to tell if one is within that margin. Signs are counted likewise. A percentage is null where the mean size is within the margin. Agreement between methods doesn't show that they're right.", "quantities": [{"quantity": "the barrier from the start, in eV", "methods_and_checks": ["Plane-wave PAW DFT, with waves that fade out about a cutoff of 510 eV and end at 561, the one k-point (¼, ¼, ¼) and 0.01 eV of Gaussian smearing. A learned potential proposed each route, and r²SCAN and HSE06 each relaxed its ends and its elastic band, unless a member's note says otherwise. The other hybrids are single points on HSE06's path, and the other functionals on r²SCAN's. Each member has its own lowest route, so the partner atoms can differ, as well as what the series changes. A route has a start and an end. Each is this route's own local minimum, with the reactants or the products side by side, and their lowest form can lie well under it. Against 10 measured activation energies of H₂'s reaction with dangling bonds and of the H's loss, with zero-point terms, HSE06 was 0.35 eV off on average (16% of their size). That missed our marks, but beat predicting no change between like cases. The others' mean misses were: HISS 0.36 eV (17%), r²SCAN 0.39 eV (18%). At the Si and Ge of a channel, its barriers counted from H₂ in the gas were on average 0.33 eV too low (21%), and its energies to free an H atom 0.48 eV too high (18%). Some of the measured barriers count from H₂ dissolved in the oxide, which could move that first error by 0.1 eV (6%) either way. Those are all in Si, SiGe, SiC or SiO₂, and no other material's, passivant's or step's energy was checked."], "members": [{"member": "a dangling bond on C, backed by three Si, at H186, 0.8 Å into the 4H-SiC from interface 2, the C face, (000-1), of 4H-SiC under SiO₂", "note": "In HSE06 and r²SCAN H281 ends on C14 alone, and not midway in a bond.", "HSE06": 3.68, "HISS": 3.95, "r²SCAN": 3.58, "RPBE": 3.42}, {"member": "a dangling bond on C, backed by three Si, at H187, 0.7 Å into the 4H-SiC from interface 2, the C face, (000-1), of 4H-SiC under SiO₂", "note": "In HSE06 and r²SCAN H281 ends on C14 alone, and not midway in a bond.", "HSE06": 3.72, "HISS": 3.99, "r²SCAN": 3.63, "RPBE": 3.5}, {"member": "a dangling bond on Si, backed by three C, at H183, 0.6 Å into the 4H-SiC from interface 1, the Si face, (0001), of 4H-SiC under SiO₂", "note": "In HSE06 and r²SCAN H281 ends on C153 alone, and not midway in a bond.", "HSE06": 4.28, "HISS": 4.5, "r²SCAN": 4.27, "RPBE": 4.14}], "agreement": {"margin": 0.05, "all methods": {"on_each_member's_sign": {"agree": 3, "disagree": 0}, "on_each_pair's_order": {"agree": 2, "disagree": 0, "too_close_to_tell": 1}}, "HISS against HSE06": {"on_each_member's_sign": {"agree": 3, "disagree": 0}, "on_each_pair's_order": {"agree": 2, "disagree": 0, "too_close_to_tell": 1}, "mean_difference": 0.253, "mean_absolute_difference_as_percent_of_the_mean_size": 6.5, "mean_absolute_difference_in_changes_between_members_as_percent_of_their_mean_size": 8.3}, "r²SCAN against HSE06": {"on_each_member's_sign": {"agree": 3, "disagree": 0}, "on_each_pair's_order": {"agree": 2, "disagree": 0, "too_close_to_tell": 1}, "mean_difference": -0.0667, "mean_absolute_difference_as_percent_of_the_mean_size": 1.7, "mean_absolute_difference_in_changes_between_members_as_percent_of_their_mean_size": 15.0}, "RPBE against HSE06": {"on_each_member's_sign": {"agree": 3, "disagree": 0}, "on_each_pair's_order": {"agree": 2, "disagree": 0, "too_close_to_tell": 1}, "mean_difference": -0.207, "mean_absolute_difference_as_percent_of_the_mean_size": 5.3, "mean_absolute_difference_in_changes_between_members_as_percent_of_their_mean_size": 20.0}}}, {"quantity": "the reverse barrier, in eV", "methods_and_checks": ["Plane-wave PAW DFT, with waves that fade out about a cutoff of 510 eV and end at 561, the one k-point (¼, ¼, ¼) and 0.01 eV of Gaussian smearing. A learned potential proposed each route, and r²SCAN and HSE06 each relaxed its ends and its elastic band, unless a member's note says otherwise. The other hybrids are single points on HSE06's path, and the other functionals on r²SCAN's. Each member has its own lowest route, so the partner atoms can differ, as well as what the series changes. A route has a start and an end. Each is this route's own local minimum, with the reactants or the products side by side, and their lowest form can lie well under it. Against 10 measured activation energies of H₂'s reaction with dangling bonds and of the H's loss, with zero-point terms, HSE06 was 0.35 eV off on average (16% of their size). That missed our marks, but beat predicting no change between like cases. The others' mean misses were: HISS 0.36 eV (17%), r²SCAN 0.39 eV (18%). At the Si and Ge of a channel, its barriers counted from H₂ in the gas were on average 0.33 eV too low (21%), and its energies to free an H atom 0.48 eV too high (18%). Some of the measured barriers count from H₂ dissolved in the oxide, which could move that first error by 0.1 eV (6%) either way. Those are all in Si, SiGe, SiC or SiO₂, and no other material's, passivant's or step's energy was checked."], "members": [{"member": "a dangling bond on C, backed by three Si, at H186, 0.8 Å into the 4H-SiC from interface 2, the C face, (000-1), of 4H-SiC under SiO₂", "note": "In HSE06 and r²SCAN H281 ends on C14 alone, and not midway in a bond.", "HSE06": 0.36, "HISS": 0.47, "r²SCAN": 0.34, "RPBE": 0.29}, {"member": "a dangling bond on C, backed by three Si, at H187, 0.7 Å into the 4H-SiC from interface 2, the C face, (000-1), of 4H-SiC under SiO₂", "note": "In HSE06 and r²SCAN H281 ends on C14 alone, and not midway in a bond.", "HSE06": 0.33, "HISS": 0.45, "r²SCAN": 0.3, "RPBE": 0.23}, {"member": "a dangling bond on Si, backed by three C, at H183, 0.6 Å into the 4H-SiC from interface 1, the Si face, (0001), of 4H-SiC under SiO₂", "note": "In HSE06 and r²SCAN H281 ends on C153 alone, and not midway in a bond.", "HSE06": 0.31, "HISS": 0.29, "r²SCAN": 0.26, "RPBE": 0.32}], "agreement": {"margin": 0.05, "all methods": {"on_each_member's_sign": {"agree": 3, "disagree": 0}, "on_each_pair's_order": {"agree": 0, "disagree": 1, "too_close_to_tell": 2}}, "HISS against HSE06": {"on_each_member's_sign": {"agree": 3, "disagree": 0}, "on_each_pair's_order": {"agree": 0, "disagree": 0, "too_close_to_tell": 3}, "mean_difference": 0.07, "mean_absolute_difference_as_percent_of_the_mean_size": 25.0, "mean_absolute_difference_in_changes_between_members_as_percent_of_their_mean_size": null}, "r²SCAN against HSE06": {"on_each_member's_sign": {"agree": 3, "disagree": 0}, "on_each_pair's_order": {"agree": 0, "disagree": 0, "too_close_to_tell": 3}, "mean_difference": -0.0333, "mean_absolute_difference_as_percent_of_the_mean_size": 10.0, "mean_absolute_difference_in_changes_between_members_as_percent_of_their_mean_size": null}, "RPBE against HSE06": {"on_each_member's_sign": {"agree": 3, "disagree": 0}, "on_each_pair's_order": {"agree": 0, "disagree": 0, "too_close_to_tell": 3}, "mean_difference": -0.0533, "mean_absolute_difference_as_percent_of_the_mean_size": 18.0, "mean_absolute_difference_in_changes_between_members_as_percent_of_their_mean_size": null}}}, {"quantity": "the reaction energy, in eV", "methods_and_checks": ["Plane-wave PAW DFT, with waves that fade out about a cutoff of 510 eV and end at 561, the one k-point (¼, ¼, ¼) and 0.01 eV of Gaussian smearing. A learned potential proposed each route, and r²SCAN and HSE06 each relaxed its ends and its elastic band, unless a member's note says otherwise. The other hybrids are single points on HSE06's path, and the other functionals on r²SCAN's. Each member has its own lowest route, so the partner atoms can differ, as well as what the series changes. A route has a start and an end. Each is this route's own local minimum, with the reactants or the products side by side, and their lowest form can lie well under it. Against 10 measured activation energies of H₂'s reaction with dangling bonds and of the H's loss, with zero-point terms, HSE06 was 0.35 eV off on average (16% of their size). That missed our marks, but beat predicting no change between like cases. The others' mean misses were: HISS 0.36 eV (17%), r²SCAN 0.39 eV (18%). At the Si and Ge of a channel, its barriers counted from H₂ in the gas were on average 0.33 eV too low (21%), and its energies to free an H atom 0.48 eV too high (18%). Some of the measured barriers count from H₂ dissolved in the oxide, which could move that first error by 0.1 eV (6%) either way. Those are all in Si, SiGe, SiC or SiO₂, and no other material's, passivant's or step's energy was checked."], "members": [{"member": "a dangling bond on C, backed by three Si, at H186, 0.8 Å into the 4H-SiC from interface 2, the C face, (000-1), of 4H-SiC under SiO₂", "note": "In HSE06 and r²SCAN H281 ends on C14 alone, and not midway in a bond.", "HSE06": 3.32, "HISS": 3.48, "r²SCAN": 3.24, "RPBE": 3.13}, {"member": "a dangling bond on C, backed by three Si, at H187, 0.7 Å into the 4H-SiC from interface 2, the C face, (000-1), of 4H-SiC under SiO₂", "note": "In HSE06 and r²SCAN H281 ends on C14 alone, and not midway in a bond.", "HSE06": 3.39, "HISS": 3.54, "r²SCAN": 3.33, "RPBE": 3.27}, {"member": "a dangling bond on Si, backed by three C, at H183, 0.6 Å into the 4H-SiC from interface 1, the Si face, (0001), of 4H-SiC under SiO₂", "note": "In HSE06 and r²SCAN H281 ends on C153 alone, and not midway in a bond.", "HSE06": 3.97, "HISS": 4.21, "r²SCAN": 4.01, "RPBE": 3.82}], "agreement": {"margin": 0.05, "all methods": {"on_each_member's_sign": {"agree": 3, "disagree": 0}, "on_each_pair's_order": {"agree": 3, "disagree": 0}}, "HISS against HSE06": {"on_each_member's_sign": {"agree": 3, "disagree": 0}, "on_each_pair's_order": {"agree": 3, "disagree": 0}, "mean_difference": 0.183, "mean_absolute_difference_as_percent_of_the_mean_size": 5.1, "mean_absolute_difference_in_changes_between_members_as_percent_of_their_mean_size": 13.8}, "r²SCAN against HSE06": {"on_each_member's_sign": {"agree": 3, "disagree": 0}, "on_each_pair's_order": {"agree": 3, "disagree": 0}, "mean_difference": -0.0333, "mean_absolute_difference_as_percent_of_the_mean_size": 1.7, "mean_absolute_difference_in_changes_between_members_as_percent_of_their_mean_size": 18.5}, "RPBE against HSE06": {"on_each_member's_sign": {"agree": 3, "disagree": 0}, "on_each_pair's_order": {"agree": 3, "disagree": 0}, "mean_difference": -0.153, "mean_absolute_difference_as_percent_of_the_mean_size": 4.3, "mean_absolute_difference_in_changes_between_members_as_percent_of_their_mean_size": 10.8}}}, {"quantity": "the top's height over the separated reactants, with the site neutral, any molecule in the gas and any carrier at the band edge of 4H-SiC, in eV", "methods_and_checks": ["Plane-wave PAW DFT, with waves that fade out about a cutoff of 510 eV and end at 561, the one k-point (¼, ¼, ¼) and 0.01 eV of Gaussian smearing. A learned potential proposed each route, and r²SCAN and HSE06 each relaxed its ends and its elastic band, unless a member's note says otherwise. The other hybrids are single points on HSE06's path, and the other functionals on r²SCAN's. Each member has its own lowest route, so the partner atoms can differ, as well as what the series changes. A route has a start and an end. Each is this route's own local minimum, with the reactants or the products side by side, and their lowest form can lie well under it. Against 10 measured activation energies of H₂'s reaction with dangling bonds and of the H's loss, with zero-point terms, HSE06 was 0.35 eV off on average (16% of their size). That missed our marks, but beat predicting no change between like cases. The others' mean misses were: HISS 0.36 eV (17%), r²SCAN 0.39 eV (18%). At the Si and Ge of a channel, its barriers counted from H₂ in the gas were on average 0.33 eV too low (21%), and its energies to free an H atom 0.48 eV too high (18%). Some of the measured barriers count from H₂ dissolved in the oxide, which could move that first error by 0.1 eV (6%) either way. Those are all in Si, SiGe, SiC or SiO₂, and no other material's, passivant's or step's energy was checked."], "members": [{"member": "a dangling bond on C, backed by three Si, at H186, 0.8 Å into the 4H-SiC from interface 2, the C face, (000-1), of 4H-SiC under SiO₂", "note": "In HSE06 and r²SCAN H281 ends on C14 alone, and not midway in a bond.", "HSE06": 3.68, "HISS": 3.95, "r²SCAN": 3.58, "RPBE": 3.42}, {"member": "a dangling bond on C, backed by three Si, at H187, 0.7 Å into the 4H-SiC from interface 2, the C face, (000-1), of 4H-SiC under SiO₂", "note": "In HSE06 and r²SCAN H281 ends on C14 alone, and not midway in a bond.", "HSE06": 3.72, "HISS": 3.99, "r²SCAN": 3.63, "RPBE": 3.5}, {"member": "a dangling bond on Si, backed by three C, at H183, 0.6 Å into the 4H-SiC from interface 1, the Si face, (0001), of 4H-SiC under SiO₂", "note": "In HSE06 and r²SCAN H281 ends on C153 alone, and not midway in a bond.", "HSE06": 4.28, "HISS": 4.5, "r²SCAN": 4.27, "RPBE": 4.13}], "agreement": {"margin": 0.05, "all methods": {"on_each_member's_sign": {"agree": 3, "disagree": 0}, "on_each_pair's_order": {"agree": 2, "disagree": 0, "too_close_to_tell": 1}}, "HISS against HSE06": {"on_each_member's_sign": {"agree": 3, "disagree": 0}, "on_each_pair's_order": {"agree": 2, "disagree": 0, "too_close_to_tell": 1}, "mean_difference": 0.253, "mean_absolute_difference_as_percent_of_the_mean_size": 6.5, "mean_absolute_difference_in_changes_between_members_as_percent_of_their_mean_size": 8.3}, "r²SCAN against HSE06": {"on_each_member's_sign": {"agree": 3, "disagree": 0}, "on_each_pair's_order": {"agree": 2, "disagree": 0, "too_close_to_tell": 1}, "mean_difference": -0.0667, "mean_absolute_difference_as_percent_of_the_mean_size": 1.7, "mean_absolute_difference_in_changes_between_members_as_percent_of_their_mean_size": 15.0}, "RPBE against HSE06": {"on_each_member's_sign": {"agree": 3, "disagree": 0}, "on_each_pair's_order": {"agree": 2, "disagree": 0, "too_close_to_tell": 1}, "mean_difference": -0.21, "mean_absolute_difference_as_percent_of_the_mean_size": 5.4, "mean_absolute_difference_in_changes_between_members_as_percent_of_their_mean_size": 18.3}}}]}